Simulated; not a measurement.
{"formula": "Ba3Hf2S7", "space_group": "Cmmm", "property": "electric field gradients and quadrupole couplings", "method": {"name": "r²SCAN+rVV10", "program": "dft", "known_error": "In our tests on 74 crystals, 83 quadrupole couplings of various elements lay typically 10% from the measured ones, and within 25% four times in five, though small ones can be far off."}, "notes": ["The gradients are for atoms at rest. Vzz is the tensor's principal value of largest size. A coupling is the size of eQVzz/h, for the isotope's tabulated quadrupole moment Q (Stone, IAEA, INDC(NDS)-0833, 2021). A site's number counts its element's sites in the structure's order.", "Spin–orbit coupling is left out, which can move the gradients at and beside Hf. In our tests it moved some heavy elements' by next to nothing, and Bi's in Bi₂Se₃ by over half."], "caution": "Some of these results are doubtful; see the notes after them.", "structure": {"cell": {"a": 5.012, "b": 25.292, "c": 4.871}, "sites": [["Ba", "2a", 0, 0, 0], ["Ba", "4i", 0, 0.1821, 0], ["Hf", "4j", 0, 0.3982, 0.5], ["S", "2c", 0.5, 0, 0.5], ["S", "4i", 0, 0.4015, 0], ["S", "4j", 0, 0.0959, 0.5], ["S", "4j", 0, 0.3001, 0.5]], "relaxed_in": "r²SCAN+rVV10", "starting_structure": "a calculated one from the Alexandria database"}, "values": {"sites": {"Ba1": {"Vzz_1e21_V_per_m2": 2.58, "asymmetry": 0.93, "isotope": "137Ba", "quadrupole_coupling_size_MHz": 14.7, "highest_NQR_line_MHz": 8.35}, "Ba2": {"Vzz_1e21_V_per_m2": 5.9, "asymmetry": 0.71, "isotope": "137Ba", "quadrupole_coupling_size_MHz": 33.7, "highest_NQR_line_MHz": 18.2}, "Hf": {"Vzz_1e21_V_per_m2": 9.43, "asymmetry": 0.04, "isotope": "177Hf", "quadrupole_coupling_size_MHz": 768, "highest_NQR_line_MHz": 165}, "S1": {"Vzz_1e21_V_per_m2": 1.99, "asymmetry": 0.11, "Vzz_axis": "along b (towards a neighbouring Hf)", "isotope": "33S", "quadrupole_coupling_size_MHz": 3.33, "highest_NQR_line_MHz": 1.67}, "S2": {"Vzz_1e21_V_per_m2": 1.27, "asymmetry": 0.5, "Vzz_axis": "along a", "isotope": "33S", "quadrupole_coupling_size_MHz": 2.13, "highest_NQR_line_MHz": 1.11}, "S3": {"Vzz_1e21_V_per_m2": -2.14, "asymmetry": 0.77, "Vzz_axis": "along b", "isotope": "33S", "quadrupole_coupling_size_MHz": 3.59, "highest_NQR_line_MHz": 1.96}, "S4": {"Vzz_1e21_V_per_m2": 2.5, "asymmetry": 0.58, "Vzz_axis": "along c", "isotope": "33S", "quadrupole_coupling_size_MHz": 4.19, "highest_NQR_line_MHz": 2.21}}}, "ground_state": {"method": "r²SCAN+rVV10", "program": "dft", "energy_above_hull_meV_per_atom": 75, "magnetic_order": "none"}, "notes_on_the_results": {"notes": ["By Löwdin's projections, S1's p orbital along the axis of Vzz holds 1.56 electrons, and the two across it 1.63 each on average; S3's p orbital along the axis of Vzz holds 1.62 electrons, and the two across it 1.57 each on average; S4's p orbital along the axis of Vzz holds 1.58 electrons, and the two across it 1.60 each on average. These counts move charge from anions to cations, so they compare only between sites with like neighbours, and to about 0.03 electron. In our tests an imbalance of under 0.2 electron followed the gradient poorly.", "Where the asymmetry is near 1, Vzz's sign and axis say little.", "The remaining notes are on the crystal's structure and ground state.", "Another structure of this formula, one built by analogy with a form of Ba₃Zr₂S₇, in space group I4/mmm, lies 70 meV per atom below the crystal.", "At its size, the gap in r²SCAN+rVV10 is typically 20 to 40% too narrow, by our tests, and can be under half the real one."]}, "run_times": {"this_property": ["r²SCAN+rVV10 single point with electric field gradients (12 atoms, 128 k-points): 24 s on 4 vCPUs (AMD EPYC).", "r²SCAN+rVV10 single point (12 atoms, 128 k-points): 41 s on 4 vCPUs (AMD EPYC).", "Together these used 4.3 vCPU-minutes."]}}